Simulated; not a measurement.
{"formula": "Sr3SF3", "space_group": "R-3", "property": "Bader charges", "method": {"name": "r²SCAN, with Bader's analysis of the density", "program": "our DFT code", "known_error": "In our tests on over 100 crystals, our DFT code's and VASP's mean charges of an element differed by 0.01 e in the median, and by about 0.3 e at most, in perchlorates, where our DFT code's match a calculation with all the electrons."}, "notes": ["A Bader charge is not an oxidation state: in a salt it's usually smaller, and in an alloy it also counts how the atoms share the space.", "Our own script averages the atoms' charges, and gives any maximum of the density on a bond between two like atoms of a non-metal or metalloid to those atoms.", "The remaining notes are on the crystal's structure and ground state.", "The gap in r²SCAN is typically 20 to 30% too narrow, by our tests."], "values": {"mean_charges_e": {"Sr": 1.55, "S": -1.53, "F": -0.89}, "mean_basin_volumes_Å3": {"Sr": 19.7, "S": 34.9, "F": 16.8}, "electrons_outside_the_atoms_per_formula_unit": 0.46}, "structure": {"cell": {"a": 7.192, "c": 20.649}, "sites": [["Sr", "18f", -0.0002, 0.3307, 0.4142], ["S", "6c", 0, 0, 0.1666], ["F", "18f", -0.0006, 0.3344, 0.6268]], "relaxed_in": "r²SCAN", "starting_structure": "a calculated one from the Alexandria database"}, "ground_state": {"method": "r²SCAN", "program": "our DFT code", "energy_above_hull_meV_per_atom": 60, "magnetic_order": "none"}, "notes_on_the_results": {"notes": ["The density has maxima away from the nuclei, whose 0.46 electrons per formula unit belong to no atom.", "The basins leave out 6% of the cell, where the density is under 0.001 electrons per bohr³ or belongs to no atom."]}, "run_times": {"this_property": ["Our DFT code, r²SCAN single point with Bader charges (14 atoms, 162 k-points): 21 s on 4 vCPUs (AMD EPYC)."]}}